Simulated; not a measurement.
{"formula": "V3CoRh6", "space_group": "P2_1/m", "property": "plasma frequency and Fermi velocity", "method": {"name": "r²SCAN", "program": "The DFT code and BoltzTraP2 26.3.1", "known_error": "In our tests on 28 metals, its plasma frequencies missed the measured ones by 13% in the median and were mostly too high, most of all in the magnets Fe and FeSn, at 1.7 and 2.6 times the measured."}, "notes": ["BoltzTraP2 interpolated the bands from 12782 irreducible k-points. The sums over the Fermi surface are at 300 K, without spin–orbit coupling. The plasma frequency is Drude's, unscreened. All electrons are taken to have one mean free path λ, which isn't calculated. Correlations that make electrons heavier are left out.", "These are the figures of the magnetic order that is given, and can change much with that order.", "The remaining notes are on the crystal's structure and ground state.", "r²SCAN puts the magnetic metals Cr, Fe and Co too low in energy beside many of their compounds, so one that has been made can seem unstable, most of all where that element is among its competing phases.", "r²SCAN can give a metal moments that are too large, or that the real one lacks, and can choose the wrong order."], "structure": {"cell": {"a": 7.124, "b": 4.253, "c": 9.326, "beta": 109.97}, "sites": [["V", "2e", 0.0897, 0.25, 0.2331], ["V", "2e", 0.2979, 0.25, 0.0257], ["V", "2e", 0.6866, 0.25, 0.6249], ["Co", "2e", 0.9051, 0.25, 0.4359], ["Rh", "2e", 0.0854, 0.25, 0.7229], ["Rh", "2e", 0.2875, 0.25, 0.5276], ["Rh", "2e", 0.4953, 0.25, 0.3284], ["Rh", "2e", 0.4977, 0.25, 0.8352], ["Rh", "2e", 0.7052, 0.25, 0.1358], ["Rh", "2e", 0.8926, 0.25, 0.9276]], "relaxed_in": "r²SCAN", "starting_structure": "a calculated one from the Alexandria database"}, "values": {"plasma_frequency_eV": 2.87, "rms_fermi_velocity_1e5_m_per_s": 2.35, "resistivity_times_mean_free_path_1e-16_ohm_m2": 15.9, "lowest_plasma_frequency_eV": 2.18, "highest_plasma_frequency_eV": 3.3, "resistivity_times_mean_free_path_along_best_axis_1e-16_ohm_m2": 12.0, "resistivity_times_mean_free_path_along_worst_axis_1e-16_ohm_m2": 26.0, "spin_polarisation_of_current_percent": 19}, "ground_state": {"method": "r²SCAN", "program": "dft", "energy_above_hull_meV_per_atom": 37, "magnetic_order": "ferrimagnetic"}, "notes_on_the_results": {"notes": ["The plasma frequency is 3.30 eV along b, 3.02 at 15° from c and 2.18 at 15° from the normal to the bc plane, with a root mean square of 2.87.", "The resistivity times λ is 12.0 × 10⁻¹⁶ Ω m² along b, 15.0 at 14° from c and 26.0 at 14° from the normal to the bc plane, with a harmonic mean of 15.9.", "The mean plasma frequency is 2.22 eV for the majority spin and 1.82 eV for the minority spin, which add in squares. In these sums the two spins have 0.44 and 0.32 states per eV and atom, with root-mean-square velocities of 2.39 and 2.29 × 10⁵ m/s. With one relaxation time, the current's spin polarisation is 19%, in favour of the majority spin."]}, "run_times": {"this_property": ["r²SCAN single point with band energies, 81 runs (20 atoms, 336 k-points, spin-polarised): from 49 s (bands at 284 k-points) to 4.9 min (bands at 285 k-points) on 16 vCPUs, summing to 3.4 h.", "BoltzTraP2, band interpolation and Boltzmann transport, 4 runs (20 atoms, 24 bands): from 5 s (88 irreducible k-points) to 14 s (1,562 irreducible k-points) on 4 vCPUs (AMD EPYC), summing to 30 s.", "BoltzTraP2, band interpolation and Boltzmann transport, 2 runs (20 atoms, 24 bands): 55 s (4,512 irreducible k-points) and 7.5 min (12,782 irreducible k-points) on 32 vCPUs (Intel Xeon).", "Together these used 59 vCPU-hours."]}}